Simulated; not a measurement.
{"material": "amorphous AlN", "defect": "Te in place of Al", "method": "These results are calculated by density functional theory, in the hybrid HSE06 unless a key names another functional. The film is modelled by 6 periodic cells, with no surface, which were chosen from 12 for a low energy and a wide gap. First the learned potential PET-MAD-S 1.6 quenched them from the melt at about 100 K/ps, with springs to keep hot anions from pairing. r²SCAN then aged each by keeping whichever of over 100 local disturbances lowered it, and r²SCAN+rVV10 relaxed it to zero stress. Plain r²SCAN then relaxed its atoms once more. Each site is a random Al atom of a cell. The film only relaxes about the defect, and isn't melted or annealed with it, so an impurity that was there during growth may be bonded otherwise. Our plane-wave PAW DFT code relaxed each charge at fixed volume and spin, first in r²SCAN (500 eV) from distorted starts and from the neighbouring charges' structures, and then in HSE06 (450 eV) from the best of those, at the k-point (¼, ¼, ¼), with Γ too for the band edges. Spin–orbit coupling and zero-point motion are left out. Charged cells have Kumagai and Oba's correction, and vertical levels that of Gake et al., both in our own code, with the film's dielectric constants from perturbation theory in r²SCAN, at Γ in one to three of its cells.", "known_error": "In our tests, mostly on vacancies, H and main-group guests in oxides and nitrides, a site's thermodynamic level in HSE06 moved by 0.05 eV in VASP at the same structures (root mean square), by 0.2 in a cell four times as large, and by 0.2 with 60% more starts, which moved a mean of six sites by 0.1. Most hardly moved, and a few by 1 eV or more. Those starts moved HSE06's vertical levels by 0.4 eV, and formation energies in both HSE06 and r²SCAN by 0.2, apart from two sites in Si₃N₄. Where we compared them, HSE06's gaps of such cells lay from about 1.5 eV under measured ones (SiO₂ and AlN) to about 1 over (Nb₂O₅), so whether a level near an edge is in a real film's gap isn't settled.", "check_against_measurements": "We found no measured level of an identified defect in an amorphous nitride. In HSE06, eleven vertical levels in amorphous oxides were 0.9 eV from measured absorption, photoemission and detrapping energies (root mean square), which misses our bar of 0.6, though an absorption also has the attraction that these leave out. The error in a change was 1.2 eV, against 2.1 for predicting none. HSE06's thermodynamic levels in two silicate glasses failed against redox potentials in melts: under 80% of pairs were in order, and changes were worse than predicting none. A melt compensates each charge and these cells don't, and the errors follow the defect's charge, by about 1 eV for each unit.", "definitions": "A level is the Fermi level at which two relaxed charges are equal in energy, whatever barrier lies between them. A vertical level keeps the atoms of its first charge, and has no attraction between electron and hole. Each method's edges are its own highest filled and lowest empty levels of the same cell with nothing added. They can be tail states, and they and the film's own traps can lie on the miscoordinated atoms that a fast quench leaves. U is the level at which a charge gains an electron less that at which it loses one. It is given only at sites where every carrier is on or beside the defect, and the spin on the Te changes in both steps with no bond between anions made or broken, so its mean needn't be the difference of the mean levels. A carrier counts as spread if under about half of it lies in a sphere of 15 atoms' volume. So small a cell can't hold a shallow, hydrogen-like state. A state with no unpaired electron is spin-restricted. Each method has its own state of each charge, which is the lowest that it found, except that one with a spread carrier has to be 0.7 eV lower to count, and one with a carrier trapped elsewhere 0.5 eV. Charges that weren't tried can be lower, as the film itself can trap further carriers. A bond is any contact within 0.45 Å of the covalent radii's sum that no third atom bridges at over 80°. Formation energies have the Fermi level at the method's own valence edge, and exchange atoms with trigonal Te and fcc Al. They leave out what the glass itself gained, where undoing the defect shows a gain. If the Te held all the change, its formal valence would be the charge plus 3. An atom's spin or share is that in its Voronoi cell.", "charges_tried": ["+3", "+2", "+1", "0"], "site": "6 of 6", "place_angstrom": [3.6, 1.76, 6.74], "bonds_of_the_Al_that_was_there_in_r2scan": "N at 1.82, N at 1.88, N at 1.90, N at 1.93 Å", "the_host_cells_atoms_by_number_of_bonds_in_r2scan": {"Al": {"4": 51, "5": 3}, "N": {"3": 1, "4": 49, "5": 4}}, "structure_before_relaxing_made_from_the_r2scan_host": {"lattice_angstrom": [[10.345, -0.01, -0.03], [-0.01, 10.449, 0.136], [-0.03, 0.136, 10.866]], "positions_angstrom": {"Al1": [2.64, 5.75, 8.43], "Al2": [3.62, 6.28, 2.15], "Al3": [2.04, 7.48, 6.22], "Al4": [5.3, 8.12, 1.53], "Al5": [7.94, 7.96, 10.66], "Al6": [5.84, 3.14, 5.08], "Al7": [6.92, 2.48, 2.46], "Al8": [7.65, 4.36, 9.12], "Al9": [6.53, 1.86, 7.75], "Al10": [9.34, 6.82, 5.36], "Al11": [10.36, 9.59, 3.05], "Al12": [4.44, 0.67, 1.73], "Al13": [5.62, 0.11, 3.79], "Al14": [2.45, 4.37, 10.92], "Al15": [2.85, 9.92, 7.93], "Al16": [1.67, 7.42, 3.79], "Al17": [7.8, 7.5, 7.73], "Al18": [8.33, 1.03, 4.96], "Al19": [0.64, 2.03, 5.98], "Al20": [1.8, 2.66, 8.92], "Al21": [5.23, 5.73, 10.55], "Al22": [6.14, 2.59, 10.86], "Al23": [9.36, 6.73, 2.47], "Al24": [0.4, 8.05, 8.86], "Al25": [0.54, 1.56, 3.34], "Al26": [3.15, 2.39, 3.88], "Al27": [5.68, 9.65, 6.61], "Al28": [4.69, 4.04, 8.49], "Al29": [10.06, 10.11, 10.99], "Al30": [8.53, 9.84, 7.49], "Al31": [0.27, 9.4, 5.95], "Al32": [2.78, 9.32, 10.89], "Al33": [9.11, 4.09, 4.35], "Al34": [3.48, 5.15, 5.01], "Al35": [10.17, 5.59, 10.41], "Al36": [7.68, 0.61, 10.3], "Al37": [5.56, 6.44, 7.21], "Al38": [9.65, 2.34, 0.02], "Al39": [4.8, 7.65, 4.52], "Al40": [7.97, 4.5, 6.61], "Al41": [4.19, 0.7, 9.64], "Al42": [6.62, 5.7, 3.8], "Al43": [1.18, 4.6, 2.5], "Al44": [5.08, 8.02, 9.23], "Al45": [2.92, 10.09, 4.82], "Al46": [0.63, 4.9, 7.14], "Al47": [1.4, 7.38, 0.96], "Al48": [4.95, 3.97, 2.18], "Al49": [7.71, 8.61, 4.57], "Al50": [1.81, 1.55, 1.06], "Al51": [8.36, 4.76, 1.29], "Al52": [7.67, 10.29, 2.05], "Al53": [9.46, 1.95, 8.0], "N54": [5.98, 4.13, 9.87], "N55": [0.46, 7.91, 2.46], "N56": [3.27, 7.87, 1.24], "N57": [9.7, 2.33, 4.52], "N58": [6.03, 7.5, 10.78], "N59": [3.22, 0.49, 0.4], "N60": [3.07, 8.22, 4.76], "N61": [5.84, 9.87, 2.08], "N62": [0.7, 6.13, 8.79], "N63": [7.28, 4.28, 4.94], "N64": [0.55, 7.65, 5.19], "N65": [1.05, 10.38, 4.45], "N66": [7.84, 1.72, 0.98], "N67": [8.13, 6.94, 3.87], "N68": [2.37, 2.3, 5.52], "N69": [3.87, 0.68, 3.49], "N70": [0.99, 8.83, 10.5], "N71": [4.44, 6.21, 8.76], "N72": [2.98, 4.07, 9.14], "N73": [9.6, 5.1, 5.93], "N74": [1.31, 5.5, 0.75], "N75": [8.6, 8.37, 6.25], "N76": [0.31, 0.53, 1.61], "N77": [4.03, 4.94, 0.94], "N78": [1.45, 8.81, 7.45], "N79": [6.04, 1.22, 9.56], "N80": [8.82, 8.44, 8.93], "N81": [5.07, 6.1, 5.5], "N82": [7.96, 3.04, 7.82], "N83": [8.89, 6.48, 0.65], "N84": [5.23, 2.29, 1.53], "N85": [1.81, 2.74, 2.59], "N86": [3.94, 10.38, 6.47], "N87": [1.17, 2.86, 10.68], "N88": [6.04, 8.19, 7.69], "N89": [8.58, 10.01, 3.69], "N90": [6.69, 1.64, 4.13], "N91": [2.9, 1.29, 8.42], "N92": [3.86, 9.33, 9.39], "N93": [2.34, 5.64, 6.58], "N94": [5.27, 6.83, 2.89], "N95": [7.3, 5.74, 7.82], "N96": [5.13, 2.9, 6.97], "N97": [8.31, 9.46, 0.56], "N98": [9.69, 4.82, 2.73], "N99": [4.41, 3.75, 4.01], "N100": [9.81, 0.56, 6.61], "N101": [7.1, 0.41, 6.77], "N102": [9.38, 1.06, 9.64], "N103": [6.82, 4.38, 2.23], "N104": [5.96, 9.05, 4.88], "N105": [8.92, 4.17, 10.49], "N106": [0.53, 3.06, 7.61], "N107": [2.39, 5.72, 3.46], "Te108": [3.6, 1.76, 6.74]}}, "gap_in_hse06_ev": 3.47, "gap_in_r2scan_ev": 2.75, "levels": [{"charges": "+3/+2", "above_valence_edge_in_hse06_ev": 0.56, "below_conduction_edge_in_hse06_ev": 2.91, "above_valence_edge_in_r2scan_ev": -0.06}, {"charges": "+2/+1", "above_valence_edge_in_hse06_ev": 0.83, "below_conduction_edge_in_hse06_ev": 2.64, "above_valence_edge_in_r2scan_ev": 0.33}, {"charges": "+1/0", "above_valence_edge_in_hse06_ev": 2.65, "below_conduction_edge_in_hse06_ev": 0.82, "above_valence_edge_in_r2scan_ev": 2.06}], "vertical_levels": [{"from_charge": "+3", "to_charge": "+2", "above_valence_edge_in_hse06_ev": 1.92, "below_conduction_edge_in_hse06_ev": 1.55}, {"from_charge": "+2", "to_charge": "+3", "above_valence_edge_in_hse06_ev": -0.63, "below_conduction_edge_in_hse06_ev": 4.1, "notes_on_hse06": ["Here it lies within the valence band."]}, {"from_charge": "+2", "to_charge": "+1", "above_valence_edge_in_hse06_ev": 1.78, "below_conduction_edge_in_hse06_ev": 1.69}, {"from_charge": "+1", "to_charge": "+2", "above_valence_edge_in_hse06_ev": 0.02, "below_conduction_edge_in_hse06_ev": 3.45}, {"from_charge": "+1", "to_charge": "0", "above_valence_edge_in_hse06_ev": 3.83, "below_conduction_edge_in_hse06_ev": -0.36, "notes_on_hse06": ["Here it lies within the conduction band."]}, {"from_charge": "0", "to_charge": "+1", "above_valence_edge_in_hse06_ev": 1.35, "below_conduction_edge_in_hse06_ev": 2.12}], "u_by_charge_in_hse06_ev": {"+2": 0.27, "+1": 1.82}, "states_in_hse06": [{"charge": "+3", "unpaired_electrons": 0, "lowest_of_the_charges_tried_at_fermi_levels": "below 0.56 eV", "formation_energy_in_r2scan_ev": 5.32, "correction_included_in_hse06_ev": 2.44, "bonds_of_the_added_Te": "N at 1.87, N at 1.93, N at 1.95, N at 1.96 Å", "other_minima": [{"uncorrected_energy_over_this_in_hse06_ev": 0.75, "unpaired_electrons": 2, "carriers": "some trapped elsewhere in the film"}], "unpaired_electrons_tried_in_either_method": [0, 2], "starts": {"HSE06": 2, "r²SCAN": 14}, "largest_force_ev_per_angstrom": 0.03, "relaxed_positions_of_atoms_that_moved_over_0.15_angstrom": {"Al15": [2.8, 9.79, 8.0], "Al28": [4.71, 4.2, 8.62], "Al45": [2.85, 10.02, 4.68]}}, {"charge": "+2", "unpaired_electrons": 1, "carriers": "on or beside the defect", "lowest_of_the_charges_tried_at_fermi_levels": "above 0.56 eV and below 0.83 eV", "formation_energy_in_r2scan_ev": 5.26, "correction_included_in_hse06_ev": 1.24, "bonds_of_the_added_Te": "N at 1.91, N at 1.99, N at 2.02, N at 2.13 Å", "atoms_with_most_spin": [{"atom": "N96", "spin": 0.33, "from_the_added_atom_angstrom": 2.1, "bonds": "Al at 1.94, Al at 1.95, Te at 2.13, Al at 2.16 Å"}, {"atom": "N86", "spin": 0.22, "from_the_added_atom_angstrom": 2.0, "bonds": "Al at 1.89, Al at 1.98, Te at 2.02, Al at 2.03 Å"}, {"atom": "Te108", "spin": 0.22}], "unpaired_electrons_tried_in_either_method": [1], "starts": {"HSE06": 1, "r²SCAN": 20}, "largest_force_ev_per_angstrom": 0.023, "relaxed_positions_of_atoms_that_moved_over_0.15_angstrom": {"Al28": [4.74, 4.2, 8.63], "Al45": [2.84, 9.98, 4.69], "N86": [3.83, 10.18, 6.45], "N96": [5.27, 3.13, 7.1], "Te108": [3.74, 1.74, 6.58]}}, {"charge": "+1", "unpaired_electrons": 0, "carriers": "on or beside the defect", "lowest_of_the_charges_tried_at_fermi_levels": "above 0.83 eV and below 2.65 eV", "formation_energy_in_r2scan_ev": 5.59, "correction_included_in_hse06_ev": 0.43, "bonds_of_the_added_Te": "N at 1.93, N at 2.04, N at 2.06, N at 2.27 Å", "unpaired_electrons_tried_in_either_method": [0, 2], "starts": {"HSE06": 1, "r²SCAN": 20}, "largest_force_ev_per_angstrom": 0.016, "relaxed_positions_of_atoms_that_moved_over_0.15_angstrom": {"Al28": [4.76, 4.2, 8.64], "Al45": [2.84, 9.95, 4.7], "N54": [6.06, 4.21, 10.0], "N86": [3.78, 10.08, 6.43], "N91": [3.02, 1.3, 8.28], "N96": [5.32, 3.26, 7.14], "N101": [6.95, 0.42, 6.91], "Te108": [3.85, 1.68, 6.45]}}, {"charge": "0", "unpaired_electrons": 1, "carriers": "on or beside the defect", "lowest_of_the_charges_tried_at_fermi_levels": "above 2.65 eV", "formation_energy_in_r2scan_ev": 7.64, "bonds_of_the_added_Te": "N at 1.96, N at 2.06, N at 2.33, Al at 2.86 Å", "atoms_with_most_spin": [{"atom": "Te108", "spin": 0.35}, {"atom": "N91", "spin": 0.32, "from_the_added_atom_angstrom": 2.3, "bonds": "Al at 1.83, Al at 1.87, Al at 1.89, Te at 2.33 Å"}], "unpaired_electrons_tried_in_either_method": [1], "starts": {"HSE06": 2, "r²SCAN": 19}, "largest_force_ev_per_angstrom": 0.048, "relaxed_positions_of_atoms_that_moved_over_0.15_angstrom": {"Al9": [6.58, 2.0, 7.82], "Al15": [2.74, 9.82, 7.99], "Al28": [4.8, 4.17, 8.59], "N54": [6.07, 4.2, 9.98], "N68": [2.27, 2.19, 5.38], "N82": [8.09, 3.06, 7.91], "N86": [3.78, 10.16, 6.47], "N91": [2.75, 1.13, 8.49], "N96": [5.58, 3.48, 7.07], "N101": [6.96, 0.44, 6.9], "Te108": [3.8, 1.76, 6.51]}}]}